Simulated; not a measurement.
{"formula": "Mg8Pt4B", "space_group": "Fd-3m", "property": "electric field gradients and quadrupole couplings", "method": {"name": "r²SCAN", "program": "dft", "known_error": "These runs use's own PAW data, which differ from the ground state's."}, "notes": ["The gradients are for atoms at rest. Vzz is the tensor's principal value of largest size. A coupling is the size of eQVzz/h, for the isotope's tabulated quadrupole moment Q (Stone, IAEA, INDC(NDS)-0833, 2021). A site's number counts its element's sites in the structure's order.", "Spin–orbit coupling is left out, which can move the gradients at and beside Pt. In our tests it moved some heavy elements' by next to nothing, and Bi's in Bi₂Se₃ by over half.", "We haven't compared a gradient at Pt with measurement, so the known error doesn't cover it."], "caution": "Some of these results are doubtful; see the notes after them.", "values": {"sites": {"Mg1": {"Vzz_1e21_V_per_m2": -1.1, "asymmetry": 0.0, "isotope": "25Mg", "quadrupole_coupling_size_MHz": 5.32, "highest_NQR_line_MHz": 1.6}, "Mg2": {"Vzz_1e21_V_per_m2": -2.84, "asymmetry": 0.38, "isotope": "25Mg", "quadrupole_coupling_size_MHz": 13.7, "highest_NQR_line_MHz": 3.99}, "Pt": {"Vzz_1e21_V_per_m2": -14.8, "asymmetry": 0.0, "Vzz_axis": "along ⟨111⟩ (towards a neighbouring B)"}, "B": {"Vzz_1e21_V_per_m2": 0.0}}}, "structure": {"origin_choice": 2, "cell": {"a": 12.243}, "sites": [["Mg", "16c", 0, 0, 0], ["Mg", "48f", 0.4245, 0.125, 0.125], ["Pt", "32e", 0.2244, 0.2244, 0.2244], ["B", "8a", 0.125, 0.125, 0.125]], "relaxed_in": "r²SCAN", "starting_structure": "a calculated one from the Materials Project"}, "ground_state": {"method": "r²SCAN", "program": "dft", "energy_above_hull_meV_per_atom": 0, "magnetic_order": "none"}, "notes_on_the_results": {"notes": ["Among the atoms of Pt, Vzz lies along 4 different directions.", "By Löwdin's projections in the DFT code, Pt's d orbitals hold 9.35 electrons, and dxy + dx²−y² − (dxz + dyz)/2 − dz² is +0.19, with z along the axis of Vzz. These counts move charge from anions to cations, so they compare only between sites with like neighbours, and to about 0.03 electron. A positive imbalance makes Vzz more positive, but uneven p orbitals, which aren't counted, often outweigh it.", "The gradient at Pt is what is left of large parts that cancel.", "At Mg1 and Mg2, a coarser mesh of k-points may change the gradient by up to a quarter, or by 0.04 × 10²¹ V/m² where it is small."]}, "run_times": {"this_property": ["r²SCAN single point with electric field gradients (26 atoms, 6×6×6 k-mesh): 41 s on 4 vCPUs (Intel Xeon).", "r²SCAN single point with electric field gradients on a coarser k-mesh as a check (26 atoms, 5×5×5 k-mesh): 48 s on 4 vCPUs (Intel Xeon).", "r²SCAN single point (26 atoms, 6×6×6 k-mesh): 20 s on 16 vCPUs (AMD EPYC).", "Together these used 11 vCPU-minutes."]}}